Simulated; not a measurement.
{"formula": "Li2AcUF8", "space_group": "I-4", "property": "electric field gradients and quadrupole couplings", "method": {"name": "r²SCAN+U (U = 1 eV on uranium)", "program": "dft", "known_error": "In our tests on 74 crystals, none a known magnet or with a U, 83 quadrupole couplings lay typically 10% from the measured ones, but small ones can be far off, and in four salts with nearly degenerate d orbitals Fe's Mössbauer splittings were mostly 1.6 to 3 times too large."}, "notes": ["The gradients are for atoms at rest. Vzz is the tensor's principal value of largest size. A coupling is the size of eQVzz/h, for the isotope's tabulated quadrupole moment Q (Stone, IAEA, INDC(NDS)-0833, 2021). A site's number counts its element's sites in the structure's order.", "Spin–orbit coupling is left out, which can move the gradients at and beside U. In our tests it moved some heavy elements' by next to nothing, and Bi's in Bi₂Se₃ by over half.", "We haven't compared a gradient at Ac with measurement, so the known error doesn't cover it.", "The remaining notes are on the crystal's structure and ground state.", "The ground state's moments on uranium are the spins alone, without the orbital moments that spin–orbit coupling brings. The real moments on uranium, and their order, may be quite different, or they may vanish.", "In our tests on UO₂, CeO₂ and CeF₃, the gap in r²SCAN+U was about 1 to 3 eV too narrow (against the measured gaps in Chen and Kaltsoyannis, J. Phys. Chem. C 126, 11426, 2022; Lukens et al., Chemical Science, 2023; and Itoh et al., Journal of Luminescence, 2009).", "With spin–orbit coupling a gap in r²SCAN+U is usually too narrow, so it needn't be nearer the real one than the gap without.", "r²SCAN+U can choose the wrong magnetic order, or give one to a crystal that really has none."], "caution": "Some of these results are doubtful; see the notes after them.", "values": {"sites": {"Li1": {"Vzz_1e21_V_per_m2": -0.025, "asymmetry": 0.48, "Vzz_axis": "at right angles to c", "isotope": "7Li", "quadrupole_coupling_size_MHz": 0.024, "highest_NQR_line_MHz": 0.013}, "Li2": {"Vzz_1e21_V_per_m2": 0.099, "asymmetry": 0.17, "Vzz_axis": "along c", "isotope": "7Li", "quadrupole_coupling_size_MHz": 0.095, "highest_NQR_line_MHz": 0.048}, "Ac": {"Vzz_1e21_V_per_m2": -21.6, "asymmetry": 0.1}, "U": {"Vzz_1e21_V_per_m2": null}, "F1": {"Vzz_1e21_V_per_m2": -2.4, "asymmetry": 0.81}, "F2": {"Vzz_1e21_V_per_m2": -2.73, "asymmetry": 0.38}}}, "structure": {"cell": {"a": 5.345, "c": 11.914}, "sites": [["Li", "2a", 0, 0, 0], ["Li", "2c", 0, 0.5, 0.25], ["Ac", "2b", 0, 0, 0.5], ["U", "2d", 0, 0.5, 0.75], ["F", "8g", 0.1388, 0.2705, 0.9188], ["F", "8g", 0.1524, 0.7711, 0.3263]], "relaxed_in": "r²SCAN+U (U = 1 eV on uranium)", "starting_structure": "a calculated one from the Alexandria database"}, "ground_state": {"method": "r²SCAN+U", "program": "dft", "energy_above_hull_meV_per_atom": 62, "magnetic_order": "ferromagnetic", "kind_of_order_is_decided_in_this_method": false}, "notes_on_the_results": {"notes": ["In 10²¹ V/m², Vzz comes out as −13.4 (asymmetry 0.32) at U. That isn't given as a value, since the f shell may be partly filled, and this calculation can't be relied on for which of its orbitals are filled.", "The gradients are those of the magnetic state, whose order, uneven filling of the orbitals or slight distortion can give a site a gradient or an asymmetry that the structure's symmetry forbids. Where it makes a site's atoms differ, the largest is given. Vzz runs from −2.73 to −2.56 at F2. An NQR line leaves out the hyperfine field of that order, which would split it.", "Where the asymmetry is near 1, Vzz's sign and axis say little.", "The remaining notes are on the crystal's structure and ground state.", "The magnetic order is undecided, since the lowest states are too close to rank with confidence.", "The gap depends on the order: in r²SCAN+U and on the same k-points, another state, with opposed spins and no net moment, has a gap that is 0.08 eV wider.", "An order of the f orbitals strains the crystal by up to 0.6% and shifts atoms by up to 0.04 Å, which is averaged out in the structure that is given.", "The electrons with a U may settle in several states, and this is the lowest that a search found in this cell."]}, "run_times": {"this_property": ["r²SCAN+U single point with electric field gradients (12 atoms, 240 k-points, spin-polarised): 21 s on 16 vCPUs (AMD EPYC)."]}}